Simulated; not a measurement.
{"formula": "K3ErSi3O8(OH)2", "space_group": "Pnma", "property": "orbital make-up of the electronic states", "method": {"name": "r²SCAN, with Löwdin's projections of the states", "program": "our DFT code", "known_error": "In our tests on 61 crystals, our DFT code and VASP agreed within 0.05 eV on a centre and 1 point on a share nine times in ten, but another choice of orbitals often changes a share by 10 to 60% of itself, and typically moves a centre by 0.1 eV, or by 0.3 for an early metal's d and 0.7 for a metal's p."}, "notes": ["Our DFT code projects the states on free atoms' orbitals, made orthogonal by Löwdin's method, and our own script averages over energy, so counts and shares are approximate.", "A shell's centre is the mean energy of the middle 80% of its filled states, over all its element's atoms, and its marks are the means around their 10% and 90% points. Its count includes its share of the bonds, so a formally empty shell has one too.", "What a shell has below the lowest energy that is counted, as in the 2s bands of N, O and F, is left out, so its count can be short.", "Energies are from the valence-band top, and states are counted down to −12 eV, or −17 for K 3p. A shell may have gaps between its marks, so its centre is a mean and needn't be a level. Weight in a distant band can pull a mark far out, and the centre too.", "The shares of the highest filled and the lowest empty state are means over any states that are degenerate with them. Those within 0.3 eV can differ, since a flatter band nearby can outweigh that state.", "The d shell of Er is wide enough to take in part of the neighbours' states, so its weight in the filled states can be too high.", "The remaining notes are on the crystal's structure and ground state.", "Er is calculated as trivalent, with its 4f electrons held in the core, so their moment and levels are left out. Its PAW file is pslibrary's, regenerated with an added f projector that was set by agreement with VASP.", "The gap in r²SCAN is usually too narrow, but the 4f levels that are left out, above all Pr's and Tb's, can really lie inside a wide gap, and make the real one narrower still."], "caution": "Some of these results are doubtful; see the notes after them.", "values": {"filled_shells": {"K 3p": {"electrons_per_atom": 6.0, "centre_eV": -11.35, "lower_mark_eV": -11.5, "upper_mark_eV": -11.2}, "Er 5d": {"electrons_per_atom": 1.2, "centre_eV": -2.3, "lower_mark_eV": -4.5, "upper_mark_eV": -0.6}, "H 1s": {"electrons_per_atom": 0.4, "centre_eV": -6.24, "lower_mark_eV": -7.7, "upper_mark_eV": -4.1}, "Si 3p": {"electrons_per_atom": 0.9, "centre_eV": -3.76, "lower_mark_eV": -6.6, "upper_mark_eV": -1.5}, "O 2p": {"electrons_per_atom": 5.1, "centre_eV": -2.09, "lower_mark_eV": -5.5, "upper_mark_eV": -0.3}}, "shares_within_0.3_eV_of_the_valence_band_top_percent": {"O 2p": 97, "Si 3p": 1, "Er 5d": 1, "the rest": 2}, "shares_within_0.3_eV_of_the_conduction_band_bottom_percent": {"O 2p": 2, "H 1s": 2, "Si 3p": 1, "the rest": 95}, "shares_of_the_highest_filled_state_percent": {"O 2p": 98, "the rest": 1}, "shares_of_the_lowest_empty_state_percent": {"H 1s": 2, "O 2p": 1, "the rest": 97}}, "structure": {"cell": {"a": 13.141, "b": 13.466, "c": 5.846}, "sites": [["K", "4c", 0.1273, 0.25, 0.0815], ["K", "8d", 0.1379, 0.0151, 0.4135], ["Er", "4c", 0.4596, 0.25, 0.9135], ["H", "8d", 0.0713, 0.0619, 0.8859], ["Si", "4c", 0.2474, 0.25, 0.5853], ["Si", "8d", 0.0986, 0.6035, 0.9126], ["O", "4c", 0.1261, 0.25, 0.5756], ["O", "4c", 0.2962, 0.25, 0.8351], ["O", "8d", 0.0313, 0.6307, 0.1354], ["O", "8d", 0.0429, 0.6305, 0.6765], ["O", "8d", 0.1305, 0.0166, 0.9133], ["O", "8d", 0.2128, 0.6532, 0.9336]], "relaxed_in": "r²SCAN", "starting_structure": "a calculated one from the Materials Project"}, "ground_state": {"method": "r²SCAN", "program": "our DFT code", "energy_above_hull_meV_per_atom": 0, "magnetic_order_without_4f_moments": "none"}, "notes_on_the_results": {"notes": ["The highest energy at which K 3p holds most of the states is −11.13 eV, and the next band begins 3.25 eV above that.", "The rest of the states lies in shells that aren't named, such as most elements' outer s, or in no orbital, as between the atoms. At the conduction-band bottom it is so large that the named shells are a poor description. Most metals' empty p shells aren't projected on, so their neighbours' counts and shares take in part of that weight."]}, "run_times": {"this_property": ["Our DFT code, r²SCAN single point with density of states (76 atoms, 45 k-points, 250-point k-mesh for the density of states): 4.7 min on 16 vCPUs (AMD EPYC)."]}}